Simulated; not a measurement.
{"formula": "Mg2SiO4", "space_group": "Cmc2_1", "property": "refractive index and optical absorption", "method": {"name": "r²SCAN by independent particles, moved to HSE06's gap, without excitons, local fields, phonons or spin–orbit coupling", "program": "dft", "known_error": "In our tests on 54 crystals with direct gaps over 1.2 eV, it missed the refractive index measured below the gap by 3% on average, while Abbe numbers were about a quarter too high, and absorption near the edge was often only half the measured."}, "notes": ["The onsets share the error of HSE06's gap. In our tests on 19 crystals other than halides to which it gave over 6 eV, HSE06 missed the measured gap, mostly an edge of absorption, by 0.65 eV on average, and was usually too narrow.", "The remaining notes are on the crystal's structure and ground state.", "The gap in r²SCAN is typically 20 to 30% too narrow, by our tests."], "values": {"refractive_index_at_long_wavelengths": 1.72, "electronic_permittivity": 2.95, "refractive_index_at_589_nm": 1.73, "refractive_index_at_589_nm_by_polarisation": {"along a": 1.74, "along b": 1.73, "along c": 1.72}, "birefringence_at_long_wavelengths": 0.024, "birefringence_at_589_nm": 0.024, "abbe_number": 83, "onset_of_direct_absorption_at_1_per_μm_eV": 6.85, "onset_above_band_gap_eV": 0.1, "onset_of_direct_absorption_at_10_per_μm_eV": 7.82, "direct_absorption_at_589_nm_per_μm": 0, "efficiency_of_an_ideal_solar_cell_0.5_μm_thick_by_direct_absorption_percent": 0.0}, "measured": ["Measured on Mg2SiO4 (forsterite): refractive index 1.67 (at 589 nm, single value for birefringent crystal).", "Measured on Mg2SiO4 (forsterite, Pnma): refractive index 1.66 (at 589 nm).", "Measured on Mg2SiO4 (olivine): refractive index 1.651 (at 589 nm, mean index).", "Measured on Mg2SiO4 (olivine): refractive index 1.65 (at 589 nm, mean index).", "Measured on Mg2SiO4 (forsterite, Pnma): size of the birefringence 0.035 (at 589 nm)."], "structure": {"cell": {"a": 2.765, "b": 9.376, "c": 9.366}, "sites": [["Mg", "4a", 0, 0.1091, 0], ["Mg", "4a", 0, 0.3613, 0.169], ["Si", "4a", 0, 0.373, 0.8143], ["O", "4a", 0, 0.0061, 0.253], ["O", "4a", 0, 0.2477, 0.361], ["O", "4a", 0, 0.2946, 0.642], ["O", "4a", 0, 0.4548, 0.9776]], "relaxed_in": "r²SCAN", "starting_structure": "a calculated one from the Materials Project"}, "ground_state": {"method": "r²SCAN", "program": "dft", "energy_above_hull_meV_per_atom": 208, "magnetic_order": "none"}, "notes_on_the_results": {"notes": ["Every transition is moved up by 1.00 eV, which makes the least direct gap 6.75 eV, as in HSE06. That is also its band gap.", "The transition across r²SCAN's least direct gap, at Γ, is allowed: its Kane energy 2|p|²/m is 2.29 eV, as a mean over polarisations (6.9 along a, 0.00 along b and 0.00 along c).", "Some polarisation reaches 1 per μm at 6.76 eV, and at 7.35 eV all of them do, a spread of 0.59 eV. By axis, it is first reached at 6.76 eV along a, 7.35 eV along b and 7.08 eV along c.", "Up to 14 eV, the mean ε₂, smoothed, has a peak of 4.3 at 12.2 eV.", "The remaining notes are on the crystal's structure and ground state.", "The crystal lies 208 meV per atom above another structure of this formula, a measured one (COD 9014297) in space group Pnma."]}, "run_times": {"this_property": ["HSE06 single point with band energies (14 atoms, 40 k-points, bands at 1 k-point): 14 s on 16 vCPUs (AMD EPYC).", "r²SCAN single point with independent-particle optics, 2 runs (14 atoms, 180 k-points): 15 s (1 k-point for the optics, 24 empty bands) and 2.1 min (34 empty bands) on 4 vCPUs (AMD EPYC).", "Together these used 13 vCPU-minutes."]}}